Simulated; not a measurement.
{"formula": "Mn2ZrO6", "space_group": "C2/m", "property": "band gap and magnetic moments under pressure", "method": {"name": "r²SCAN+U (U = 1.7 eV on Mn), from cells of slightly less and more volume with the shape and atoms relaxed, at 0 K", "program": "dft", "known_error": "In our tests of r²SCAN on nine mostly stiff crystals without moments, the gap's dE/d ln V was on average 1.0 eV from the measured one and its dE/dP 7 meV per GPa, though a soft crystal's error per GPa can be many times that, and those tests say nothing of a magnet's slopes."}, "notes": ["The remaining notes are on the crystal's structure and ground state.", "In our tests on oxides, the gap in r²SCAN with a U missed measured ones by 0.5 eV on average, and was about as often too wide as too narrow.", "r²SCAN+U can choose the wrong magnetic order, or give one to a crystal that really has none."], "values": {"gap_slope_with_pressure_meV_per_GPa": 15.8, "gap_slope_with_log_volume_eV": -3.09, "least_direct_gap_slope_with_log_volume_eV": -4.58, "log_moment_slope_with_log_volume": 0.44, "hydrostatic_bulk_modulus_GPa": 195}, "structure": {"cell": {"a": 9.414, "b": 3.642, "c": 6.558, "beta": 119.42}, "sites": [["Mn", "4i", 0.174, 0, 0.5959], ["Zr", "2a", 0, 0, 0], ["O", "4i", 0.025, 0, 0.7009], ["O", "4i", 0.2844, 0, 0.4086], ["O", "4i", 0.3534, 0, 0.8885]], "relaxed_in": "r²SCAN+U (U = 1.7 eV on Mn)", "starting_structure": "a calculated one from the Alexandria database"}, "ground_state": {"method": "r²SCAN+U", "program": "dft", "energy_above_hull_meV_per_atom": 76, "band_gap_eV": 1.4, "magnetic_order": "antiferromagnetic"}, "notes_on_the_results": {"notes": ["With 2% less and more volume (steps of 0.02 in ln V), and the shape and atoms relaxed, in the same magnetic order, the pressure changes by +4.04 and −3.77 GPa, which is a bulk modulus of 195 GPa. Each 1% of volume changes a by 0.36%, b by 0.27% and c by 0.34%, and the angles too.", "The r²SCAN+U gap changes by +59 meV when squeezed and by −65 meV when stretched, so dE/d ln V is −3.09 eV and dE/dP is 15.8 meV per GPa.", "The least direct gap changes by +91 meV when squeezed and by −92 meV when stretched, so its dE/d ln V is −4.58 eV and its dE/dP is 23.4 meV per GPa.", "The integral of the spin density's size, which is 0.72 μB per atom, changes by −0.84% when squeezed and by +0.93% when stretched, so d ln m/d ln V is 0.44."]}, "run_times": {"this_property": ["r²SCAN+U relaxation in a fixed cell, 7 runs (18 atoms, 200 k-points, spin-polarised): from 18 s (3 steps) to 52 s (5 steps) on 16 vCPUs, summing to 3.6 min.", "r²SCAN+U single point with band energies, 3 runs (18 atoms, 200 k-points, bands at 64 k-points, spin-polarised): 17 to 48 s each on 16 vCPUs (Intel Xeon), summing to 91 s.", "Together these used 82 vCPU-minutes."]}}